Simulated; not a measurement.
{"formula": "Sc2S3", "space_group": "R-3m", "property": "one free layer's structure and bands, and the energy to peel it off the crystal", "method": {"name": "r²SCAN+rVV10, with HSE06 for the gap that is marked so", "program": "dft", "known_error": "In our tests its exfoliation energies lay within the wide scatter of measurements for three crystals and 35% under the one measurement for a fourth, the gaps of 11 monolayers were on average a fifth narrower than tunnelling spectra give on a substrate (which itself narrows them), and the ionisation energies of three dichalcogenides were within 0.15 eV of the usual values on a substrate, so that with the narrow gaps their affinities came out 0.4 to 0.6 eV too large, while wide-gap BN's ionisation energy was 1.5 eV too small. Those tests were all without HSE06."}, "notes": ["The layer's values leave out spin–orbit coupling.", "The shortest contact between the crystal's layers is S–S.", "The layer was relaxed with about 14 Å of vacuum between its images, keeping its symmetry, and wasn't tested for distortions or unstable vibrations. Its cell is converged to about 0.3% by its stress, with any steps made between relaxations in fixed cells.", "The space group and the ground state are the bulk crystal's, as are the sizes of the errors in the later notes, though their warnings about the method hold for the layer too.", "The remaining notes are on the crystal's structure and ground state.", "The gap in r²SCAN+rVV10 is typically 20 to 30% too narrow, by our tests."], "caution": "Some of these results are doubtful; see the notes after them.", "values": {"exfoliation_energy_meV_per_Å2": 11.4, "exfoliation_energy_meV_per_atom": 27, "exfoliation_energy_from_a_better_stacking_meV_per_Å2": 17.1, "layer_band_gap_eV": 2.36, "layer_gap_is_direct": false, "layer_least_direct_gap_eV": 2.76, "layer_valence_top_at": "Γ", "layer_conduction_bottom_at": "M", "layer_band_gap_hse06_eV": 2.99, "layer_ionisation_energy_eV": 7.39, "layer_electron_affinity_eV": 5.04, "layer_magnetic_order": "none", "layer_thickness_between_outermost_nuclei_Å": 5.84, "layer_strain_when_freed_percent": 0.0, "layer_spacing_in_the_crystal_Å": 9.41, "shortest_contact_between_layers_Å": 3.58}, "structure": {"free_layer": {"layer_group_in_its_standard_setting": "p-3m1", "cell": {"a": 3.714, "b": 3.714, "gamma": 120.0}, "columns": ["element", "x", "y", "height_Å"], "atoms": [["Sc", 0.3333, 0.6667, -1.698], ["Sc", 0.6667, 0.3333, 1.698], ["S", 0.6667, 0.3333, -2.918], ["S", 0.0, 0.0, 0.0], ["S", 0.3333, 0.6667, 2.918]], "relaxed_in": "r²SCAN+rVV10"}, "bulk_crystal": {"cell": {"a": 3.714, "c": 28.242}, "sites": [["Sc", "6c", 0, 0, 0.2733], ["S", "3a", 0, 0, 0], ["S", "6c", 0, 0, 0.4366]], "relaxed_in": "r²SCAN+rVV10", "starting_structure": "a calculated one from the Open Quantum Materials Database"}}, "ground_state": {"method": "r²SCAN+rVV10", "program": "dft", "energy_above_hull_meV_per_atom": 90, "magnetic_order": "none"}, "notes_on_the_results": {"notes": ["By an estimate from runs of rigid layers, the crystal would gain 5.7 meV/Å² by sliding its layers to another stacking.", "Where the edges lie is less sure than the gap, since other valleys may come close.", "In HSE06, by the DFT code, at the same positions and without spin–orbit coupling, the layer's gap is 2.99 eV, indirect by 0.50 eV. The crystal's gap in HSE06 is 2.61 eV.", "The remaining notes are on the crystal's structure and ground state.", "The crystal lies 90 meV per atom above another structure of this formula, one from the Materials Project in space group Fddd."]}, "run_times": {"this_property": ["r²SCAN+rVV10 single point, 25 runs (5 atoms): from 3 s (108 k-points) to 13 s (36 k-points, cell with vacuum) on 4 vCPUs (Intel Xeon), summing to 2.5 min.", "r²SCAN+rVV10 relaxation in a fixed cell, 2 runs (5 atoms, 36 k-points, cell with vacuum): 6 s (4 steps) and 8 s (3 steps) on 4 vCPUs (Intel Xeon).", "r²SCAN+rVV10 single point with band energies, 2 runs (5 atoms, 36 k-points, cell with vacuum): 9 s (bands at 38 k-points) and 10 s (bands at 41 k-points) on 4 vCPUs (Intel Xeon).", "HSE06 single point with band energies, 2 runs (5 atoms, bands at 4 k-points): 20 s (100 k-points) and 29 s (36 k-points, cell with vacuum) on 16 vCPUs (Intel Xeon).", "Together these used 25 vCPU-minutes."]}}